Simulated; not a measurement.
{"formula": "Ti2OF5", "space_group": "I4/mmm", "property": "surface energy and work function", "of": {"face": "(1 1 0)", "termination": "half a plane of F, with Ti2OF3 at 1.95 Å beneath it as cut"}, "method": {"name": "r²SCAN on a slab", "program": "dft", "known_error": "In our r²SCAN tests on four faces of Fe and Ni, work functions were 0.25 to 1.0 eV too low, and Fe's mean surface energy matched measurement; other magnets' are untested."}, "notes": ["The slab was started in the crystal's magnetic order, and no other was tried at the face.", "The surface stress is rough: in our test on one face of a metal, it went from 0.8 to 1.9 N/m with the mesh and the thickness.", "The moments are sizes, for each element's outermost atoms, however deep those lie. Each is within a sphere whose radius is about 0.4 of its atom's shortest bond, so a change in that bond at the face changes the value by that alone.", "The cut leaves half of one plane on each side, and a face that ends in a whole plane can have very different values.", "The cut breaks 6.8 Ti–F (1.95 Å) bonds per nm², for the two new faces together.", "The slab's atoms weren't shaken in DFT, so any distortion that orders the orbitals at the face may have been missed. In our tests with a U on six faces whose ions have a choice of orbitals, shaking lowered two surface energies, by 12 and 23%.", "The slab is bare and stoichiometric. A learned potential (PET-OMat) chose its cut and starting positions, from which r²SCAN relaxed it. A reconstruction may have been missed, and no other thickness was tried.", "The remaining notes are on the crystal's structure and ground state.", "Without a U, r²SCAN can turn an insulating oxide or halide with moments into a metal.", "r²SCAN can give a metal moments that are too large, or that the real one lacks, and can choose the wrong order."], "caution": "Some of these results are doubtful; see the notes after them.", "values": {"surface_energy_J_per_m2": 0.55, "work_function_eV": 5.26, "tensile_surface_stress_averaged_over_directions_N_per_m": 1.2, "outer_atoms_move_out_from_slab_middle_A": {"F": 0.1}, "moment_within_spheres_of_topmost_atoms_μB": {"Ti": 0.33}, "their_moment_within_spheres_in_the_crystal_μB": {"Ti": 0.36}}, "structure": {"cell": {"a": 5.507, "c": 7.593}, "sites": [["Ti", "4e", 0, 0, 0.236], ["O", "2a", 0, 0, 0], ["F", "2b", 0, 0, 0.5], ["F", "8f", 0.25, 0.25, 0.25]], "relaxed_in": "r²SCAN", "starting_structure": "a calculated one, made by putting other elements into a structure from the Materials Project or the Crystallography Open Database and relaxing it with the learned potential PET-OMat", "slab": {"atoms": 48, "thickness_A": 11.7, "surface_cell": {"a": 7.59, "b": 7.79, "gamma": 90.0}}}, "ground_state": {"method": "r²SCAN", "program": "dft", "energy_above_hull_meV_per_atom": 2, "magnetic_order": "ferromagnetic"}, "notes_on_the_results": {"notes": ["In r²SCAN+U (U = 1.4 eV on Ti) the crystal is a metal. Here it's relaxed and cut without the U, which our slabs keep only for closed shells, or for magnets with a clear gap. The slab's d or f electrons may still have settled in other orbitals than the crystal's, which isn't checked directly.", "The remaining notes are on the crystal's structure and ground state.", "The crystal's relaxation began in space group Imm2 with 8 atoms in the primitive cell, and ended within 0.03 Å of the higher symmetry of space group I4/mmm."]}, "run_times": {"this_property": ["The learned potential PET-OMat, first guess at the structure, which DFT may not use (8 atoms): 8 s on 4 vCPUs (AMD EPYC).", "The learned potential PET-OMat, screening and relaxations of candidate slabs, 3 runs (at most 96 atoms): from 54 s (1 face) to 9.2 min (12 faces) on 16 vCPUs (AMD EPYC), summing to 13 min.", "r²SCAN relaxation in a fixed cell, 4 runs (spin-polarised, cell with vacuum): from 95 s (48 atoms, 25 k-points, 5 steps) to 9.1 min (48 atoms, 28 k-points, 12 steps) on 16 vCPUs (AMD EPYC), summing to 17 min.", "r²SCAN single point, 7 runs (spin-polarised): from 72 s (8 atoms, 1,680 k-points) to 4.5 min (48 atoms, 60 k-points, cell with vacuum) on 16 vCPUs (AMD EPYC), summing to 19 min.", "Together these used 13 vCPU-hours.", "These runs were for 4 cuts of its faces together."]}}